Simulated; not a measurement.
{"formula": "Cu3S2", "space_group": "P-42_1m", "property": "band gap", "method": {"name": "HSE06, without phonons or spin–orbit coupling", "program": "dft", "known_error": "In our tests HSE06 left no gap in two magnets that are measured to have one of about 1 eV or more."}, "notes": ["The calculation keeps the crystal's symmetry, so it could miss a gap that needs orbitals or charges to order, or atoms to pair."], "caution": "Some of these results are doubtful; see the notes after them.", "structure": {"cell": {"a": 6.163, "c": 4.029}, "sites": [["Cu", "2a", 0, 0, 0], ["Cu", "4e", 0.1466, 0.6466, 0.2631], ["S", "4e", 0.276, 0.776, 0.7527]], "relaxed_in": "r²SCAN", "starting_structure": "a calculated one from the Alexandria database"}, "values": {"band_gap_eV": 0.0, "sizes_of_the_largest_moments_within_atomic_spheres_μB": {"Cu": 0.21, "S": 0.18}}, "ground_state": {"method": "r²SCAN", "program": "dft", "energy_above_hull_meV_per_atom": 0, "band_gap_eV": 0.0, "magnetic_order": "ferromagnetic", "kind_of_order_is_decided_in_this_method": false}, "notes_on_the_results": {"notes": ["It isn't counted as a half-metal in HSE06: the majority spin has a gap of 1.97 eV, but the Fermi level lies at or beyond its lower edge.", "HSE06's run for the gap ends with other moments than the ground state's: the net moment per formula unit goes from 0.66 to 0.99 μB.", "The remaining notes are on the crystal's structure and ground state.", "The magnetic order is undecided, since a rougher run with opposed spins, which are slight within the atomic spheres, ended near or below parallel spins and wasn't followed up. DFT often gives a metal weak moments that the real one lacks, so this one's may not be real."]}, "run_times": {"this_property": ["HSE06 single point with band energies (10 atoms, 108 k-points, bands at 7 k-points, spin-polarised): 61 s on 16 vCPUs (AMD EPYC).", "PBEsol+U single point (10 atoms, 16 k-points, spin-polarised): 6 s on 4 vCPUs (AMD EPYC).", "HSE06 single point (10 atoms, 108 k-points, spin-polarised): 43 s on 16 vCPUs (AMD EPYC).", "Together these used 28 vCPU-minutes."]}}